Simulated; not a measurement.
{"material": "amorphous Si₅₆H₃₁N₁₃ at 2.288 g/cm³", "family": "covalent amorphous films", "design": {"base": "Si", "second": "H", "second_percent": 31, "third": "N", "third_percent": 13, "fourth": null, "fourth_percent": 0, "packing": 100}, "nominal_atomic_percent": {"H": 31.0, "N": 13.0, "Si": 56.0}, "method": "One cell of this glass, which learned potentials quenched from the melt and DFT then relaxed. One cell's values scatter about the glass's. Springs hindered gas molecules from forming while it was hot, and where there is Si they also hinder any O from bonding to C or H. The density is an input. So fast a quench leaves far more dangling bonds than a real film has, and the composition may really crystallise or unmix. VASP then calculated the cells in r²SCAN+rVV10 at one k-point, without spin. A cell counts as relaxed if no force is over 0.15 eV/Å. A learned potential proposes how the ions follow a strain or a field, and directions in which it slides are pinned. That can leave one cell's modulus a fifth too high. The moduli are Voigt's averages, an upper bound. Neighbours are counted within 0.4 Å of the sum of their covalent radii but not across four-membered rings, and their means are over the atoms other than hydrogen. The mean bond length averages each kind of bond's median, and leaves out bonds to hydrogen. The formation energy is from the elements' crystals and molecules, whose runs had their own cutoff and k-meshes, with no correction. The electrons' responses are plain r²SCAN's. The spectrum is of independent electrons on a finer mesh, with the empty bands raised by HSE06's shift. The index is at 633 nm, from ε∞ in a finite field, with that spectrum's dispersion. A defect's absorption can pull a cell's index below √ε∞.", "check_against_measurements": {"summary": "Against measurements on deposited films, at their measured densities, this method's mean error, and its root-mean-square error in a change, were: Young's modulus 15% high and 31% (9 cases, and 4 with no value); index 31% high and 76% (10 cases, and 7 with no value); dielectric constant κ 4% low and 23% (13 cases, and 1 with no value). Over amorphous materials of all sorts, they were 1% high and 2% for 50 bond lengths, and 1% high and 13% for 53 coordination numbers. The index did no better than predicting no change. No formation energy or thermal conductivity was compared.", "properties": {"Young's modulus": {"bar": "missed, with an error in a change of 31%, against a bar of 22% and 143% for predicting no change", "least_change_taken_as_resolved": "37%"}, "dielectric constant κ": {"bar": "missed, with an error in a change of 23%, against a bar of 15% and 40% for predicting no change", "least_change_taken_as_resolved": "27%"}, "mean bond length": {"bar": "missed, with an error in a change of 2.7% among films, against a bar of 2% and 22% for predicting no change", "least_change_taken_as_resolved": "4%"}, "mean coordination number": {"bar": "missed, with an error in a change of 13% (15% among films), against a bar of 10% and 69% for predicting no change", "least_change_taken_as_resolved": "17%"}}, "failed": {"refractive index": "an error in a change of 76%, against a bar of 3.5% and 18% for predicting no change"}}, "atoms_in_the_cell": {"H": 40, "N": 16, "Si": 72}, "density_g_per_cm3": 2.288, "youngs_modulus_gpa": 104.488, "mean_coordination": 3.795, "mean_bond_length_angstrom": 2.148, "formation_energy_ev_per_atom": -0.057, "pressure_gpa": 5.196, "static_dielectric_constant": 11.307, "refractive_index": 3.364, "bulk_modulus_gpa": 76.27, "shear_modulus_gpa": 41.083, "electronic_dielectric_constant": 8.983, "hse06_gap_between_levels_at_gamma_ev": 0.986, "failures": [], "structure_from_the_learned_potential": {"cubic_cell_side_angstrom": 11.839, "positions_angstrom": {"H": [[4.377, 7.468, 4.646], [4.513, 5.637, 6.708], [5.004, 10.912, 4.259], [6.109, 7.407, 0.442], [9.789, 3.444, 9.498], [1.505, 8.793, 0.375], [7.196, 3.676, 9.24], [4.168, 1.234, 0.656], [1.036, 7.248, 7.693], [10.512, 9.086, 4.004], [2.393, 4.243, 7.68], [10.511, 6.794, 3.355], [11.165, 4.566, 3.998], [9.354, 10.77, 5.051], [10.508, 4.441, 7.648], [4.799, 3.507, 7.819], [11.756, 3.445, 2.678], [11.039, 8.773, 0.098], [0.008, 4.646, 6.717], [3.019, 7.694, 8.018], [5.962, 9.426, 1.437], [4.943, 11.079, 6.471], [5.959, 9.308, 4.955], [10.033, 5.437, 9.47], [0.29, 2.337, 5.451], [10.103, 4.998, 5.144], [7.603, 10.943, 3.888], [9.285, 7.542, 5.554], [8.468, 3.77, 7.681], [8.623, 5.485, 6.439], [9.529, 6.844, 7.846], [10.02, 10.064, 1.624], [5.301, 2.169, 9.133], [5.863, 7.564, 3.038], [6.451, 1.845, 1.199], [0.413, 4.162, 9.014], [7.215, 10.975, 5.816], [6.853, 4.937, 1.377], [7.719, 8.876, 6.505], [8.221, 8.871, 2.832]], "N": [[4.963, 4.575, 9.972], [4.713, 7.266, 9.885], [6.55, 4.091, 6.015], [10.5, 7.474, 2.574], [6.644, 6.057, 8.155], [8.105, 6.311, 3.012], [5.654, 4.969, 3.548], [7.178, 8.19, 9.907], [10.311, 5.087, 4.15], [5.429, 8.51, 7.47], [7.396, 5.639, 10.833], [6.626, 6.835, 5.42], [8.036, 3.513, 3.38], [10.95, 4.175, 6.777], [2.354, 5.513, 9.969], [8.599, 7.753, 0.507]], "Si": [[9.937, 4.604, 0.757], [10.478, 1.277, 2.1], [3.959, 5.844, 10.515], [10.728, 10.38, 4.659], [9.946, 7.852, 6.839], [5.54, 1.451, 4.292], [8.841, 7.68, 2.215], [8.13, 11.602, 6.79], [0.325, 7.923, 2.454], [9.072, 1.567, 5.657], [4.078, 4.872, 2.791], [6.417, 10.953, 1.076], [6.668, 2.421, 11.686], [1.946, 0.957, 8.539], [0.94, 10.296, 9.827], [6.498, 3.602, 4.181], [2.172, 5.16, 4.205], [7.061, 0.194, 3.047], [1.052, 6.302, 10.784], [1.342, 7.308, 4.535], [11.051, 2.46, 6.467], [10.638, 5.927, 10.733], [1.362, 1.788, 0.26], [0.148, 11.823, 3.371], [6.002, 7.574, 8.789], [1.966, 11.835, 4.907], [4.996, 0.725, 6.538], [6.579, 4.967, 9.504], [3.218, 10.301, 1.803], [4.348, 11.636, 0.25], [3.679, 6.287, 1.02], [3.322, 1.73, 3.686], [9.08, 4.872, 2.976], [0.435, 11.411, 11.806], [8.116, 11.041, 11.318], [3.038, 3.373, 5.317], [2.771, 1.452, 6.521], [6.404, 8.44, 6.039], [7.665, 4.451, 0.242], [6.546, 6.46, 3.721], [3.3, 8.425, 5.01], [7.184, 5.692, 6.555], [11.014, 2.621, 0.297], [7.27, 7.257, 11.371], [6.709, 1.068, 8.128], [0.381, 7.916, 6.532], [2.604, 2.276, 10.235], [8.671, 1.854, 3.396], [0.936, 10.171, 1.871], [4.771, 4.193, 6.526], [4.85, 10.859, 9.933], [7.608, 2.85, 6.897], [8.523, 9.292, 9.844], [4.411, 8.477, 1.094], [1.791, 8.446, 10.796], [10.055, 2.088, 10.044], [4.81, 2.887, 10.384], [11.478, 1.24, 8.397], [0.594, 10.226, 6.237], [3.613, 10.469, 4.025], [3.676, 8.811, 7.298], [1.352, 6.202, 1.221], [4.136, 8.749, 10.665], [7.887, 1.164, 10.179], [2.911, 2.857, 1.748], [9.94, 8.067, 11.232], [11.32, 10.825, 8.155], [2.936, 10.7, 8.659], [10.043, 11.284, 0.753], [1.889, 4.125, 9.081], [1.16, 4.206, 2.398], [9.294, 9.881, 7.784]]}}, "structure_relaxed_by_dft": {"cubic_cell_side_angstrom": 11.839, "positions_angstrom": {"H": [[4.32, 7.447, 4.703], [4.505, 5.624, 6.779], [5.087, 10.86, 4.271], [6.012, 7.427, 0.454], [9.871, 3.479, 9.518], [1.925, 8.625, 0.413], [7.239, 3.693, 9.234], [4.225, 1.167, 0.463], [0.96, 7.072, 7.718], [10.602, 9.076, 4.012], [2.312, 4.222, 7.622], [10.508, 6.786, 3.34], [11.147, 4.558, 4.035], [9.428, 10.702, 5.127], [10.551, 4.49, 7.647], [4.809, 3.428, 7.767], [11.73, 3.393, 2.727], [11.013, 8.772, 0.111], [0.028, 4.684, 6.676], [2.959, 7.667, 8.046], [6.33, 9.519, 1.56], [4.966, 11.096, 6.494], [5.963, 9.31, 4.946], [9.946, 5.48, 9.499], [0.307, 2.358, 5.441], [10.083, 5.079, 5.146], [7.674, 10.936, 3.9], [9.255, 7.638, 5.522], [8.515, 3.824, 7.666], [8.644, 5.499, 6.354], [9.333, 6.875, 7.834], [10.046, 10.094, 1.669], [5.302, 2.126, 9.105], [5.808, 7.585, 3.027], [6.434, 1.858, 1.191], [0.367, 4.114, 9.026], [7.248, 10.973, 5.808], [6.824, 4.945, 1.398], [7.673, 8.833, 6.58], [8.243, 8.908, 2.894]], "N": [[4.961, 4.555, 9.902], [4.727, 7.215, 9.855], [6.571, 4.099, 6.006], [10.494, 7.469, 2.554], [6.691, 6.066, 8.139], [8.09, 6.333, 3.025], [5.63, 4.969, 3.526], [7.149, 8.213, 9.928], [10.309, 5.117, 4.152], [5.373, 8.487, 7.467], [7.349, 5.667, 10.858], [6.592, 6.837, 5.41], [8.034, 3.534, 3.378], [10.984, 4.192, 6.78], [2.317, 5.5, 9.931], [8.551, 7.762, 0.532]], "Si": [[9.899, 4.594, 0.756], [10.5, 1.283, 2.133], [3.941, 5.803, 10.454], [10.813, 10.326, 4.76], [9.866, 7.86, 6.854], [5.572, 1.449, 4.285], [8.828, 7.715, 2.241], [8.144, 11.61, 6.804], [0.328, 7.913, 2.466], [9.109, 1.564, 5.653], [4.043, 4.886, 2.778], [6.481, 10.94, 1.119], [6.644, 2.441, 11.678], [1.979, 0.972, 8.439], [0.959, 10.355, 9.89], [6.488, 3.608, 4.18], [2.14, 5.175, 4.201], [7.113, 0.199, 3.078], [1.026, 6.3, 10.775], [1.279, 7.3, 4.581], [11.078, 2.481, 6.473], [10.604, 5.938, 10.75], [1.385, 1.852, 0.212], [0.141, 0.006, 3.458], [6.017, 7.572, 8.777], [2.074, 0.071, 4.801], [5.029, 0.743, 6.544], [6.598, 4.982, 9.495], [3.214, 10.423, 1.884], [4.412, 11.547, 0.232], [3.618, 6.171, 0.951], [3.372, 1.684, 3.586], [9.07, 4.895, 2.983], [0.492, 11.432, 0.044], [8.154, 11.079, 11.33], [3.131, 3.39, 5.2], [2.802, 1.516, 6.447], [6.366, 8.438, 6.047], [7.625, 4.467, 0.254], [6.512, 6.484, 3.706], [3.241, 8.408, 5.06], [7.211, 5.706, 6.529], [11.001, 2.617, 0.308], [7.19, 7.287, 11.412], [6.753, 1.111, 8.123], [0.301, 7.834, 6.613], [2.604, 2.262, 10.165], [8.687, 1.879, 3.406], [0.926, 10.205, 1.975], [4.795, 4.195, 6.517], [4.896, 10.845, 9.874], [7.666, 2.872, 6.904], [8.505, 9.307, 9.878], [3.673, 8.437, 0.901], [1.815, 8.433, 10.685], [10.079, 2.095, 10.037], [4.807, 2.873, 10.33], [11.495, 1.212, 8.383], [0.721, 10.124, 6.308], [3.683, 10.431, 4.09], [3.613, 8.796, 7.337], [1.279, 6.144, 1.219], [4.139, 8.73, 10.533], [7.908, 1.197, 10.184], [2.902, 2.899, 1.747], [9.904, 8.068, 11.262], [11.345, 10.778, 8.165], [2.915, 10.719, 8.656], [10.075, 11.3, 0.776], [1.847, 4.108, 9.038], [1.125, 4.172, 2.432], [9.291, 9.893, 7.831]]}}, "run_times": ["melt and quenches on learned NEPs in LAMMPS, and an anneal on PET-MAD-S 1.6, 6 runs (127 to 128 atoms): 4,042 to 6,439 s each on 4 vCPUs (AMD EPYC, Intel Xeon).", "r²SCAN+rVV10 relaxation in VASP, 6 runs (127 to 128 atoms): 696 to 1,793 s each on 16 vCPUs (AMD EPYC, Intel Xeon).", "r²SCAN response to a field in VASP, 3 runs (127 to 128 atoms): 939 to 2,544 s each on 16 vCPUs (AMD EPYC, Intel Xeon).", "r²SCAN+rVV10 force constants in VASP, 3 runs (127 to 128 atoms): 529 to 1,428 s each on 16 vCPUs (AMD EPYC, Intel Xeon).", "r²SCAN+rVV10 elastic constants in VASP, 6 runs (127 to 128 atoms): 865 to 1,863 s each on 16 vCPUs (AMD EPYC, Intel Xeon).", "HSE06 levels in VASP, 4 runs (127 to 128 atoms): 108 to 167 s each on 16 vCPUs (AMD EPYC, Intel Xeon).", "r²SCAN optical spectrum in VASP, 4 runs (127 to 128 atoms): 524 to 692 s each on 16 vCPUs (AMD EPYC, Intel Xeon).", "r²SCAN response to a field in VASP, with no result: 102 s on 16 vCPUs (AMD EPYC)."]}